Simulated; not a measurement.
{"formula": "BiCu5S4", "space_group": "Pmmn", "property": "refractive index and optical absorption", "method": {"name": "r²SCAN by independent particles, moved to HSE06's gap, without excitons, local fields, phonons or spin–orbit coupling", "program": "dft", "known_error": "In our tests on 54 crystals with direct gaps over 1.2 eV, it missed the refractive index measured below the gap by 3% on average, while Abbe numbers were about a quarter too high, and absorption near the edge was often only half the measured."}, "notes": ["The onsets share the error of HSE06's gap. In our tests on 80 compounds of Cu or Ag, HSE06 missed the measured gap by 0.35 eV on average, and was usually too narrow.", "Coordinates of k are in the reciprocal axes of the conventional cell.", "The remaining notes are on the crystal's structure and ground state.", "r²SCAN puts Cu's and Ag's filled d levels too high, so such a compound's gap is typically 0.6 to 1.1 eV too narrow, and can close."], "caution": "Some of these results are doubtful; see the notes after them.", "values": {"refractive_index_at_long_wavelengths": 4.0, "electronic_permittivity": 16.0, "refractive_index_at_589_nm": 3.67, "refractive_index_at_589_nm_by_polarisation": {"along a": 3.65, "along b": 3.92, "along c": 3.55}, "birefringence_at_long_wavelengths": 0.415, "birefringence_at_589_nm": 0.374, "abbe_number": null, "onset_of_direct_absorption_at_1_per_μm_eV": 0.72, "onset_above_band_gap_eV": 0.17, "onset_of_direct_absorption_at_10_per_μm_eV": 1.0, "direct_absorption_at_589_nm_per_μm": 32, "efficiency_of_an_ideal_solar_cell_0.5_μm_thick_by_direct_absorption_percent": 15.6}, "structure": {"origin_choice": 2, "cell": {"a": 7.63, "b": 9.546, "c": 5.088}, "sites": [["Bi", "2a", 0.25, 0.25, 0.1654], ["Cu", "2b", 0.25, 0.75, 0.7302], ["Cu", "8g", 0.0275, 0.0737, 0.7956], ["S", "4e", 0.25, 0.5482, 0.9893], ["S", "4f", 0.5028, 0.25, 0.5201]], "relaxed_in": "r²SCAN", "starting_structure": "a calculated one from the Alexandria database"}, "ground_state": {"method": "r²SCAN", "program": "dft", "energy_above_hull_meV_per_atom": 98, "magnetic_order": "none"}, "notes_on_the_results": {"notes": ["Every transition is moved up by 0.49 eV, which makes the least direct gap 0.72 eV, as in HSE06. The band gap in HSE06 is 0.55 eV, and without phonons nothing is absorbed between the two.", "The transition across r²SCAN's least direct gap, at a point near k = (0.19, 0.03, 0), is weak: its Kane energy 2|p|²/m is 0.85 eV, as a mean over polarisations (2.6 along a, 0.00 along b and 0.00 along c). The first transition at that point whose mean Kane energy is 1 eV or more lies 1.89 eV higher.", "Some polarisation reaches 1 per μm at 0.72 eV, and at 0.89 eV all of them do, a spread of 0.18 eV. By axis, it is first reached at 0.72 eV along a, 0.89 eV along b and 0.79 eV along c.", "Up to 8 eV, the mean ε₂, smoothed by 0.1 eV, has peaks of 8.0 at 1.0 eV, 14 at 2.6 eV and 8.3 at 6.5 eV.", "Light of 589 nm lies above the direct gap, so the index there is the real part of a complex one, which we haven't tested and which can change fast with the wavelength. The mean index doesn't rise from 656 nm to 486, where it is 3.66 and 3.57, so it has no Abbe number.", "Sunlight (AM1.5G) offers 64.9 mA/cm² above the band gap of 0.55 eV, of which a film 500 nm thick on a mirror, with no reflection at its front, absorbs 59.8 by direct transitions. With only the radiative loss of a perfect absorber with that gap, a film's efficiency would be 15.6%. That is as uncertain as the absorption near the edge.", "The shift exceeds the gap that it corrects, so the strength of the absorption near the edge is uncertain. If p, d or f levels of Bi form a band edge, spin–orbit coupling mixes them, which can brighten a weak or forbidden transition, though not one that parity forbids, and can shrink the spread between polarisations.", "Spin–orbit coupling, which is left out, narrows the least direct gap by 0.09 eV, and may move the onsets by as much.", "Spin–orbit coupling may invert these bands, which would make this spectrum's edge false.", "The remaining notes are on the crystal's structure and ground state.", "Spin–orbit coupling takes the ground state's density of states at the Fermi level from 0.00 to 0.04 per eV per atom."]}, "run_times": {"this_property": ["HSE06 single point with band energies, 3 runs (20 atoms, 54 k-points): from 78 s (bands at 14 k-points) to 2.0 min (bands at 15 k-points) on 16 vCPUs (Intel Xeon), summing to 4.9 min.", "HSE06 single point (20 atoms, 54 k-points): 35 s on 16 vCPUs (AMD EPYC).", "r²SCAN single point with independent-particle optics (20 atoms, 90 k-points, 45-point k-mesh for the optics, 207 bands, k·p interpolation between the k-points): 95 s on 4 vCPUs (Intel Xeon).", "r²SCAN single point with independent-particle optics (20 atoms, 90 k-points, 1 k-point for the optics, 25 empty bands): 75 s on 4 vCPUs (Intel Xeon).", "Together these used 99 vCPU-minutes."]}}